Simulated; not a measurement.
{"formula": "UNiZn", "space_group": "P-62m", "property": "orbital make-up of the electronic states", "method": {"name": "r²SCAN, with Löwdin's projections of the states", "program": "our DFT code", "known_error": "In our tests on 61 crystals, our DFT code and VASP agreed within 0.05 eV on a centre and 1 point on a share nine times in ten, but another choice of orbitals often changes a share by 10 to 60% of itself, and typically moves a centre by 0.1 eV, or by 0.3 for an early metal's d and 0.7 for a metal's p."}, "notes": ["Our DFT code projects the states on free atoms' orbitals, made orthogonal by Löwdin's method, and our own script averages over energy, so counts and shares are approximate.", "A shell's centre is the mean energy of the middle 80% of its filled states, over all its element's atoms, and its marks are the means around their 10% and 90% points. Its count includes its share of the bonds, so a formally empty shell has one too.", "In our tests against measurement (in arXiv:1505.05245 and arXiv:2007.11150), r²SCAN put the d states of Zn and Cd 1.6 to 3.2 eV too high.", "Energies are from the Fermi level, and states are counted down to −12 eV, or −17 for U 6d and Zn 3d. A shell may have gaps between its marks, so its centre is a mean and needn't be a level. Weight in a distant band can pull a mark far out, and the centre too.", "In reality the 5f states of U are much changed by spin–orbit coupling and by correlation, which are left out, so their figures are only a rough guide.", "Densities of states are of both spins, and are converged to about 5%, except beside narrow peaks and in dips. Those at the Fermi level are averaged over about 0.1 eV, so beside a steep edge they take in its tail.", "The rest of the states lies in shells that aren't named, such as most elements' outer s, or in no orbital, as between the atoms. Most metals' empty p shells aren't projected on, so their neighbours' counts and shares take in part of that weight.", "The d shell of U is wide enough to take in part of the neighbours' states, so its weight in the filled states and at the Fermi level can be too high.", "The remaining notes are on the crystal's structure and ground state.", "A partly filled 5f shell has several states in r²SCAN, and a calculation can end in one that is up to 0.1 eV per atom above the lowest, with another gap and another ranking of the magnetic orders. In our tests, r²SCAN's volumes for metals with moments on uranium ran from 4% too small to 7% too large.", "DFT can miss strong correlation in the 5f bands of uranium, so the real states at the Fermi level may be quite different.", "r²SCAN can give a metal moments that are too large, or that the real one lacks, and can choose the wrong order."], "caution": "The crystal's structure or ground state is in some doubt; see the notes after the results.", "structure": {"cell": {"a": 6.563, "c": 4.076}, "sites": [["U", "3f", 0.4263, 0, 0], ["Ni", "1a", 0, 0, 0], ["Ni", "2d", "1/3", "2/3", 0.5], ["Zn", "3g", 0.7719, 0, 0.5]], "relaxed_in": "r²SCAN", "starting_structure": "a calculated one from the Open Quantum Materials Database"}, "values": {"filled_shells": {"U 6d": {"electrons_per_atom": 3.3, "centre_eV": -2.55, "lower_mark_eV": -5.5, "upper_mark_eV": -0.5}, "U 5f": {"electrons_per_atom": 2.9, "centre_eV": -0.78, "lower_mark_eV": -2.5, "upper_mark_eV": -0.2}, "Ni 3d": {"electrons_per_atom": 8.8, "centre_eV": -2.34, "lower_mark_eV": -3.2, "upper_mark_eV": -1.4}, "Zn 3d": {"electrons_per_atom": 9.9, "centre_eV": -7.23, "lower_mark_eV": -7.6, "upper_mark_eV": -6.9}}, "states_at_the_fermi_level_per_eV_per_atom": 0.63, "mean_states_per_eV_per_atom_in_ranges_from_the_fermi_level": {"−1.5 to 0 eV": 1.09, "−0.3 to 0 eV": 0.98, "0 to 0.3 eV": 0.87, "0 to 1.5 eV": 1.59}, "shares_at_the_fermi_level_percent": {"U 5f": 54, "U 6d": 21, "Ni 3d": 9, "the rest": 15}, "states_at_the_fermi_level_per_eV_per_atom_of_its_element": {"U 6d": 0.4, "U 5f": 1.01, "Ni 3d": 0.18, "Zn 3d": 0.009}}, "ground_state": {"method": "r²SCAN", "program": "our DFT code", "energy_above_hull_meV_per_atom": 46, "magnetic_order": "antiferromagnetic"}, "notes_on_the_results": {"notes": ["Within 1.5 eV of the Fermi level the density of states, per eV and atom and averaged over about 0.1 eV, is highest (2.53) at +1.30 eV. Within 1.5 eV of the Fermi level it is lowest (0.51) at −1.40 eV.", "The remaining notes are on the crystal's structure and ground state.", "The ground state's moments on uranium are the spins alone, without the orbital moments that spin–orbit coupling brings. The real moments on uranium, and their order, may be quite different, and in many such metals they vanish.", "In its magnetic order, a distortion shifts atoms by up to 0.01 Å, which is averaged out in the structure that is given.", "Spin–orbit coupling takes the ground state's density of states at the Fermi level from 0.63 to 0.76 per eV per atom."]}, "run_times": {"this_property": ["Our DFT code, r²SCAN single point with density of states (18 atoms, 7×7×7 k-mesh, 13×13×13 k-mesh for the density of states, spin-polarised): 17 min on 16 vCPUs (AMD EPYC)."]}}